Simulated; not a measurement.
{"formula": "La11Mn3C18", "space_group": "R-3", "property": "orbital make-up of the electronic states", "method": {"name": "r²SCAN, with Löwdin's projections of the states", "program": "our DFT code", "known_error": "In our tests on 61 crystals, our DFT code and VASP agreed within 0.05 eV on a centre and 1 point on a share nine times in ten, but another choice of orbitals often changes a share by 10 to 60% of itself, and typically moves a centre by 0.1 eV, or by 0.3 for an early metal's d and 0.7 for a metal's p."}, "notes": ["Our DFT code projects the states on free atoms' orbitals, made orthogonal by Löwdin's method, and our own script averages over energy, so counts and shares are approximate.", "A shell's centre is the mean energy of the middle 80% of its filled states, over all its element's atoms, and its marks are the means around their 10% and 90% points. Its count includes its share of the bonds, so a formally empty shell has one too.", "Energies are from the valence-band top, and states are counted down to −12 eV, or −17 for La 5d and C 2p. A shell may have gaps between its marks, so its centre is a mean and needn't be a level. Weight in a distant band can pull a mark far out, and the centre too.", "The shares of the highest filled and the lowest empty state are means over any states that are degenerate with them. Those within 0.3 eV can differ, since a flatter band nearby can outweigh that state.", "The rest of the states lies in shells that aren't named, such as most elements' outer s, or in no orbital, as between the atoms. Most metals' empty p shells aren't projected on, so their neighbours' counts and shares take in part of that weight.", "The d shell of La is wide enough to take in part of the neighbours' states, so its weight in the filled states can be too high.", "The f shell of La is empty in the free atom, so its count is mixed in from other states, and its weight in the filled states depends much on the projection.", "r²SCAN puts the empty f levels of La too low, so their share of the lowest empty states can be too high.", "The remaining notes are on the crystal's structure and ground state.", "In an intermetallic compound, boride, carbide or silicide of a transition metal, the gap in r²SCAN can be too wide as well as too narrow."], "values": {"filled_shells": {"La 5d": {"electrons_per_atom": 1.8, "centre_eV": -2.83, "lower_mark_eV": -8.7, "upper_mark_eV": -0.6}, "La 4f": {"electrons_per_atom": 0.2, "centre_eV": -1.9, "lower_mark_eV": -5.4, "upper_mark_eV": -0.4}, "Mn 3d": {"electrons_per_atom": 5.8, "centre_eV": -1.74, "lower_mark_eV": -5.8, "upper_mark_eV": -0.5}, "C 2p": {"electrons_per_atom": 3.1, "centre_eV": -4.25, "lower_mark_eV": -9.5, "upper_mark_eV": -1.1}}, "shares_within_0.3_eV_of_the_valence_band_top_percent": {"C 2p": 33, "La 5d": 33, "Mn 3d": 9, "La 4f": 8, "the rest": 17}, "shares_within_0.3_eV_of_the_conduction_band_bottom_percent": {"La 5d": 57, "C 2p": 14, "Mn 3d": 12, "La 4f": 11, "the rest": 6}, "shares_of_the_highest_filled_state_percent": {"C 2p": 36, "La 5d": 31, "La 4f": 9, "Mn 3d": 3, "the rest": 20}, "shares_of_the_lowest_empty_state_percent": {"La 5d": 34, "Mn 3d": 25, "C 2p": 19, "La 4f": 13, "the rest": 9}}, "structure": {"cell": {"a": 15.227, "c": 15.966}, "sites": [["La", "6c", 0, 0, 0.1348], ["La", "6c", 0, 0, 0.3615], ["La", "18f", 0.0843, 0.2417, 0.419], ["La", "18f", 0.0889, 0.5151, 0.7474], ["La", "18f", 0.0899, 0.2421, 0.7512], ["Mn", "18f", 0.0039, 0.3285, 0.2498], ["C", "18f", 0.0434, 0.2477, 0.5849], ["C", "18f", 0.0471, 0.2387, 0.2492], ["C", "18f", 0.0486, 0.2532, 0.9164], ["C", "18f", 0.0661, 0.1611, 0.2489], ["C", "18f", 0.0823, 0.1873, 0.9163], ["C", "18f", 0.0841, 0.1877, 0.5849]], "relaxed_in": "r²SCAN", "starting_structure": "a measured one from the Crystallography Open Database"}, "ground_state": {"method": "r²SCAN", "program": "our DFT code", "energy_above_hull_meV_per_atom": 0, "magnetic_order": "none"}, "run_times": {"this_property": ["Our DFT code, r²SCAN single point with density of states (64 atoms, 3×3×3 k-mesh, 6×6×6 k-mesh for the density of states): 5.5 min on 16 vCPUs (AMD EPYC)."]}}